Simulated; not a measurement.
{"formula": "Tl3Sr2UTe6", "space_group": "C2/m", "property": "magnetic ground state among collinear orders", "method": {"name": "r²SCAN+rVV10", "program": "dft", "known_error": "On compounds of Ce, Yb and the actinides in our tests, it told rightly whether a magnet has a net moment or is an antiferromagnet in 29 of 41, and gave moments to 30 of 43 that have no magnetic order. Its competing phases and elements may have used any of our builds. Put on one zero, their energies agreed within 0.13 meV per atom in nine of ten, but about one magnetic run in fifty ended in another state."}, "notes": ["The moments are spins alone, and a site's is that within a sphere whose radius is about 0.4 of its atom's shortest bond.", "A label such as Te1 counts that element's sites, in the structure's order.", "The values with spin–orbit coupling rest on a further run, with no atom moved and the spins started along c. All the others leave it out. A small change in an actinide's spin doesn't show that the coupling matters little.", "A partly filled 5f shell has several states in r²SCAN, and a calculation can end in one that is up to 0.1 eV per atom above the lowest, with another gap and another ranking of the magnetic orders.", "The moments on uranium are the spins alone, without the orbital moment, which opposes the spin and is usually as large or larger. The real moments on uranium, and their order, may be quite different, or they may vanish.", "With moments on an open 5f shell, the gap in r²SCAN+rVV10 was typically one to two thirds of HSE06's in our tests, both without spin–orbit coupling, which may narrow them."], "caution": "Some of these results are doubtful; see the notes after them.", "structure": {"cell": {"a": 8.012, "b": 13.77, "c": 8.375, "beta": 108.32}, "sites": [["Tl", "2a", 0, 0, 0], ["Tl", "4g", 0, 0.3282, 0], ["Sr", "4h", 0, 0.165, 0.5], ["U", "2d", 0, 0.5, 0.5], ["Te", "4i", 0.2736, 0, 0.7314], ["Te", "8j", 0.2263, 0.3474, 0.7216]], "relaxed_in": "r²SCAN+rVV10", "starting_structure": "a calculated one from the Alexandria database"}, "values": {"magnetic_order": "antiferromagnetic", "kind_of_order_is_decided_in_this_method": true, "net_moment_μB_per_formula_unit": 0.0, "site_moments_μB": {"U": [1.77, -1.77], "Te1": [0.06, -0.06], "Te2": [0.08, -0.08]}, "with_spin_orbit": {"sizes_of_spin_moments_μB": {"U": 1.58}}, "without_it_on_the_same_k_points": {"sizes_of_spin_moments_μB": {"U": 1.77}}, "list_of_orders": [{"order": "the ground state's order (spins opposed in none of the U–U pairs at 7.97 Å and all at 8.38 Å)", "energy_meV_per_magnetic_atom": -20}, {"order": "spins opposed in half of the U–U pairs at 7.97 Å and none at 8.38 Å", "energy_meV_per_magnetic_atom": -17.0}, {"order": "spins opposed in all of the U–U pairs at 7.97 Å and all at 8.38 Å", "energy_meV_per_magnetic_atom": -15.1}, {"order": "spins opposed in all of the U–U pairs at 7.97 Å and none at 8.38 Å", "energy_meV_per_magnetic_atom": -13.7}, {"order": "parallel spins", "energy_meV_per_magnetic_atom": 0}]}, "ground_state": {"method": "r²SCAN+rVV10", "program": "dft", "energy_above_hull_meV_per_atom": 18}, "notes_on_the_results": {"notes": ["By their coarse meshes of k-points, the list's energies can be several meV off.", "Spins are parallel out to 8.01 Å, and opposed in all of the U–U pairs at 8.37 Å and in all at 9.60 Å. The spins form alternating (001) layers, 8.0 Å apart. With its spins parallel, the net moment is 1.00 μB per formula unit, which counts the spin outside the spheres too.", "This is the lowest state found from seven collinear starts. The list's distances and energies, per U, are from rougher runs with fewer k-points, on the structure relaxed from parallel spins. With the two compared states relaxed and with the full k-points, this state lies 17.7 meV per U below parallel spins. The list leaves out further states, from −12.3 up.", "The ground state's band edges weren't searched for again with spin–orbit coupling, so its gap with that may be too wide."]}}